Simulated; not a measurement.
{"formula": "SmH3", "space_group": "P-3c1", "property": "orbital make-up of the electronic states", "method": {"name": "r²SCAN, with Löwdin's projections of the states", "program": "our DFT code", "known_error": "In our tests on 61 crystals, our DFT code and VASP agreed within 0.05 eV on a centre and 1 point on a share nine times in ten, but another choice of orbitals often changes a share by 10 to 60% of itself, and typically moves a centre by 0.1 eV, or by 0.3 for an early metal's d and 0.7 for a metal's p."}, "notes": ["Our DFT code projects the states on free atoms' orbitals, made orthogonal by Löwdin's method, and our own script averages over energy, so counts and shares are approximate.", "A shell's centre is the mean energy of the middle 80% of its filled states, over all its element's atoms, and its marks are the means around their 10% and 90% points. Its count includes its share of the bonds, so a formally empty shell has one too.", "Energies are from the valence-band top, and states are counted down to −12 eV, or −17 for Sm 5d. A shell may have gaps between its marks, so its centre is a mean and needn't be a level. Weight in a distant band can pull a mark far out, and the centre too.", "The shares of the highest filled and the lowest empty state are means over any states that are degenerate with them. Those within 0.3 eV can differ, since a flatter band nearby can outweigh that state.", "The rest of the states lies in shells that aren't named, such as most elements' outer s, or in no orbital, as between the atoms. Most metals' empty p shells aren't projected on, so their neighbours' counts and shares take in part of that weight.", "The d shell of Sm is wide enough to take in part of the neighbours' states, so its weight in the filled states can be too high.", "The remaining notes are on the crystal's structure and ground state.", "Sm is calculated as trivalent, with its 4f electrons held in the core, so their moment and levels are left out. Its PAW file is pslibrary's, regenerated with an added f projector that was set by agreement with VASP.", "Sm's empty 4f level may really lie below the conduction band, and narrow the gap."], "caution": "The crystal's structure or ground state is in some doubt; see the notes after the results.", "structure": {"cell": {"a": 6.533, "c": 6.801}, "sites": [["Sm", "6f", 0.3371, 0, 0.25], ["H", "2a", 0, 0, 0.25], ["H", "4d", "1/3", "2/3", 0.1855], ["H", "12g", 0.0302, 0.3513, 0.9081]], "relaxed_in": "r²SCAN", "starting_structure": "a calculated one from the Materials Project"}, "values": {"filled_shells": {"Sm 5d": {"electrons_per_atom": 1.9, "centre_eV": -3.44, "lower_mark_eV": -4.8, "upper_mark_eV": -2.3}, "H 1s": {"electrons_per_atom": 1.2, "centre_eV": -3.59, "lower_mark_eV": -5.5, "upper_mark_eV": -2.2}}, "shares_within_0.3_eV_of_the_valence_band_top_percent": {"H 1s": 91, "Sm 5d": 7, "the rest": 2}, "shares_within_0.3_eV_of_the_conduction_band_bottom_percent": {"Sm 5d": 96, "H 1s": 2, "the rest": 2}, "shares_of_the_highest_filled_state_percent": {"H 1s": 98, "the rest": 2}, "shares_of_the_lowest_empty_state_percent": {"Sm 5d": 97, "H 1s": 1, "the rest": 2}}, "ground_state": {"method": "r²SCAN", "program": "our DFT code", "energy_above_hull_meV_per_atom": 0, "magnetic_order_without_4f_moments": "none"}, "notes_on_the_results": {"notes": ["The remaining notes are on the crystal's structure and ground state.", "In r²SCAN, a gap as narrow as this crystal's is often half the real one, or less."]}, "run_times": {"this_property": ["Our DFT code, r²SCAN single point with density of states (24 atoms, 5×5×5 k-mesh, 800-point k-mesh for the density of states): 16 s on 16 vCPUs (AMD EPYC)."]}}